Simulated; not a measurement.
{"formula": "NiPdAs6", "space_group": "C2/m", "property": "orbital make-up of the electronic states", "method": {"name": "r²SCAN, with Löwdin's projections of the states", "program": "our DFT code", "known_error": "In our tests on 61 crystals, our DFT code and VASP agreed within 0.05 eV on a centre and 1 point on a share nine times in ten, but another choice of orbitals often changes a share by 10 to 60% of itself, and typically moves a centre by 0.1 eV, or by 0.3 for an early metal's d and 0.7 for a metal's p."}, "notes": ["Our DFT code projects the states on free atoms' orbitals, made orthogonal by Löwdin's method, and our own script averages over energy, so counts and shares are approximate.", "A shell's centre is the mean energy of the middle 80% of its filled states, over all its element's atoms, and its marks are the means around their 10% and 90% points. Its count includes its share of the bonds, so a formally empty shell has one too.", "Energies are from the Fermi level, and states are counted down to −12 eV, or −17 for As 4s and As 4p. A shell may have gaps between its marks, so its centre is a mean and needn't be a level. Weight in a distant band can pull a mark far out, and the centre too.", "Densities of states are of both spins, and are converged to about 5%, except beside narrow peaks and in dips. Those at the Fermi level are averaged over about 0.1 eV, so beside a steep edge they take in its tail.", "The rest of the states lies in shells that aren't named, such as most elements' outer s, or in no orbital, as between the atoms. Most metals' empty p shells aren't projected on, so their neighbours' counts and shares take in part of that weight."], "structure": {"cell": {"a": 12.003, "b": 8.509, "c": 8.515, "beta": 134.76}, "sites": [["Ni", "4e", 0.25, 0.25, 0], ["Pd", "4f", 0.25, 0.25, 0.5], ["As", "4i", 0.142, 0, 0.2847], ["As", "4i", 0.1517, 0, 0.9975], ["As", "8j", 0.0093, 0.3514, 0.6564], ["As", "8j", 0.1484, 0.353, 0.1405]], "relaxed_in": "r²SCAN", "starting_structure": "a calculated one from the Alexandria database"}, "values": {"filled_shells": {"Ni 3d": {"electrons_per_atom": 8.8, "centre_eV": -2.83, "lower_mark_eV": -4.3, "upper_mark_eV": -1.5}, "Pd 4d": {"electrons_per_atom": 9.0, "centre_eV": -4.37, "lower_mark_eV": -6.0, "upper_mark_eV": -2.8}, "As 4s": {"electrons_per_atom": 1.7, "centre_eV": -11.42, "lower_mark_eV": -14.3, "upper_mark_eV": -5.6}, "As 4p": {"electrons_per_atom": 3.3, "centre_eV": -4.12, "lower_mark_eV": -8.7, "upper_mark_eV": -1.5}}, "states_at_the_fermi_level_per_eV_per_atom": 0.54, "mean_states_per_eV_per_atom_in_ranges_from_the_fermi_level": {"−1.5 to 0 eV": 0.24, "−0.3 to 0 eV": 0.38, "0 to 0.3 eV": 0.58, "0 to 1.5 eV": 0.43}, "shares_at_the_fermi_level_percent": {"As 4p": 51, "Ni 3d": 22, "As 4s": 13, "Pd 4d": 11, "the rest": 4}, "states_at_the_fermi_level_per_eV_per_atom_of_its_element": {"Ni 3d": 0.94, "Pd 4d": 0.48, "As 4s": 0.093, "As 4p": 0.37}}, "ground_state": {"method": "r²SCAN", "program": "our DFT code", "energy_above_hull_meV_per_atom": 39, "magnetic_order": "none"}, "notes_on_the_results": {"notes": ["Within 1.5 eV of the Fermi level the density of states, per eV and atom and averaged over about 0.1 eV, is highest (0.58) at +0.10 eV. It stays above half of that from −0.53 to +0.58 eV. Within 1.5 eV of the Fermi level it is lowest (0.053) at −0.80 eV."]}, "run_times": {"this_property": ["Our DFT code, r²SCAN single point with density of states (16 atoms, 6×6×6 k-mesh, 11×11×11 k-mesh for the density of states): 2.1 min on 16 vCPUs (Intel Xeon)."]}}